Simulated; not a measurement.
{"formula": "CaLa2Ir2", "space_group": "P4/mbm", "property": "relaxed structure and formation energy", "method": {"name": "r²SCAN", "program": "our DFT code", "known_error": "On alloys and other crystals with few anions or none in our tests, it missed measured formation enthalpies by 0.05 eV per atom and volumes by 1.5% on average. Its competing phases and elements may have used any of our builds. Put on one zero, their energies agreed within 0.13 meV per atom in nine of ten, but about one magnetic run in fifty ended in another state."}, "notes": ["The values with spin–orbit coupling rest on a further run, with no atom moved. All the others leave it out. In our tests on six compounds, our DFT code and VASP differed by 0.01 eV per atom on average in the coupling's effect on the formation energy.", "The hull is built from a list of measured and predicted phases of these elements, in the same method. Most of those were relaxed by a learned potential and then loosely by DFT, which in a few left the potential's cell as it was.", "In our tests the cohesive energies of 22 transition metals missed by 0.4 eV per atom on average, and a compound carries its elements' errors in proportion.", "The states at the Fermi level are averaged over about 0.1 eV.", "The formation energy is relative to fcc Ca, double hcp La and fcc Ir.", "Our list of phases has no other structure of this formula, so none was compared."], "structure": {"cell": {"a": 7.971, "c": 3.964}, "sites": [["Ca", "2a", 0, 0, 0], ["La", "4h", 0.1573, 0.6573, 0.5], ["Ir", "4g", 0.3589, 0.8589, 0]], "relaxed_in": "r²SCAN", "before_relaxation": {"source": "a calculated one from the Open Quantum Materials Database", "space_group": "P4/mbm", "cell": {"a": 8.007, "c": 3.96}, "sites": [["Ca", "2a", 0, 0, 0], ["La", "4h", 0.1568, 0.6568, 0.5], ["Ir", "4g", 0.3591, 0.8591, 0]]}}, "values": {"formation_energy_eV_per_atom": -0.601, "energy_above_hull_meV_per_atom": 55, "cohesive_energy_eV_per_atom": 5.44, "band_gap_eV": 0.0, "states_at_fermi_level_per_eV_per_atom": 0.36, "unenhanced_sommerfeld_coefficient_mJ_per_K2_per_mol_of_atoms": 0.84, "density_g_per_cm3": 9.26, "volume_Å3_per_atom": 25.19, "magnetic_order": "none", "formation_energy_with_spin_orbit_eV_per_atom": -0.564, "band_gap_with_spin_orbit_eV": 0.0, "states_at_fermi_level_with_spin_orbit_per_eV_per_atom": 0.41, "dimensions_of_bonding": 3, "is_polar": false, "nearest_neighbours_Å": {"La–Ir": 3.02, "Ca–Ir": 3.07}, "neighbours": {"Ca": "4 Ir at 3.07 Å, 8 La at 3.60 Å and 2 Ca at 3.96 Å", "La": "6 Ir (2 at 3.02 and 4 at 3.10 Å), 3 La (1 at 3.55 and 2 at 3.96 Å) and 4 Ca at 3.60 Å", "Ir": "6 La (2 at 3.02 and 4 at 3.10 Å), 2 Ca at 3.07 Å and 1 Ir at 3.18 Å"}, "lowest_mixture_of_other_formulas": [{"formula": "LaIr", "space_group": "P6_3/mmc", "share_of_atoms": 0.533, "formation_energy_eV_per_atom": -0.8, "structure_is_from": "Alexandria"}, {"formula": "Ca3La2Ir2", "space_group": "C2/m", "share_of_atoms": 0.467, "formation_energy_eV_per_atom": -0.493, "structure_is_from": "Alexandria"}], "energy_above_that_mixture_meV_per_atom": 55}, "notes_on_the_results": {"notes": ["DFT reaches this structure both by itself and after a learned potential has taken the relaxation's first steps. No distortion of lower symmetry was looked for, except any that an order of spins or orbitals brings, so the crystal may be unstable against one.", "No lower state came from starting with parallel spins."]}, "run_times": {"relaxation_and_ground_state": ["The learned potential PET-MAD, first guess at the structure, which DFT may not use (10 atoms): 14 s on 4 vCPUs (AMD EPYC).", "Our DFT code, r²SCAN single point, 6 runs (10 atoms): from 10 s (160 k-points, light settings) to 27 s (350 k-points) on 4 vCPUs (AMD EPYC), summing to 2.1 min.", "Our DFT code, r²SCAN relaxation (10 atoms, 160 k-points, 6 steps): 15 s on 16 vCPUs (AMD EPYC).", "Our DFT code, r²SCAN relaxation (10 atoms, 72 k-points, 3 steps): 12 s on 4 vCPUs (AMD EPYC).", "Our DFT code, r²SCAN single point with band energies (10 atoms, 180 k-points, bands at 109 k-points): 16 s on 16 vCPUs (AMD EPYC).", "Our DFT code, r²SCAN single point with density of states (10 atoms, 108 k-points, 864-point k-mesh for the density of states): 14 s on 16 vCPUs (AMD EPYC).", "Our DFT code, r²SCAN+SOC single point with density of states (10 atoms, 108 k-points, 864-point k-mesh for the density of states): 46 s on 16 vCPUs (AMD EPYC).", "Together these used 35 vCPU-minutes."]}}